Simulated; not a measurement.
{"formula": "IrSeBr", "space_group": "P3m1", "property": "effective masses", "method": {"name": "r²SCAN+rVV10 without spin–orbit coupling or phonons, as the bare bands' conductivity masses, averaged over each edge's carriers at 300 K", "program": "The DFT code and BoltzTraP2 26.3.1", "known_error": "In our tests against HSE06 with spin–orbit coupling, r²SCAN's mean masses were 8% off for the electrons of 12 semiconductors and 13% off for the holes of nine, which were mostly too light."}, "notes": ["A carrier's mass is the harmonic mean over directions.", "The distance to the next band is the least at one k-point, among the states within 0.1 eV of the edge.", "Spin–orbit coupling on its heavy atoms can change the masses markedly.", "Coordinates of k are in the reciprocal axes of the conventional cell.", "The remaining notes are on the crystal's structure and ground state.", "In our tests on compounds of Rh, Ir, Pd, Pt or Au with oxygen or a halogen, the gap in r²SCAN+rVV10 was typically 30 to 50% narrower than HSE06's, which may itself be too wide.", "With spin–orbit coupling a gap in r²SCAN+rVV10 is usually too narrow, so it needn't be nearer the real one than the gap without."], "values": {"electron_mass_mₑ": 0.93, "electron_masses_by_direction_mₑ": {"in the ab plane": 1.0, "along c": 0.76}, "electron_density_of_states_mass_mₑ": 1.6, "effective_density_of_conduction_states_at_300_K_per_cm3": 5.3e+19, "conduction_bottom_at": "K", "distance_to_the_next_conduction_band_eV": 0.24, "hole_mass_mₑ": 1.0, "hole_masses_by_direction_mₑ": {"in the ab plane": 0.94, "along c": 1.3}, "hole_density_of_states_mass_mₑ": 4.3, "effective_density_of_valence_states_at_300_K_per_cm3": 2.2e+20, "valence_top_at": "near k = (0, 0.18, 0.37)", "distance_to_the_next_valence_band_eV": 0.81}, "structure": {"cell": {"a": 3.626, "c": 5.955}, "sites": [["Ir", "1a", 0, 0, 0], ["Se", "1b", "1/3", "2/3", 0.2079], ["Br", "1c", "2/3", "1/3", 0.7334]], "relaxed_in": "r²SCAN+rVV10", "starting_structure": "a calculated one from the Alexandria database"}, "ground_state": {"method": "r²SCAN+rVV10", "program": "dft", "energy_above_hull_meV_per_atom": 54, "magnetic_order": "none"}, "notes_on_the_results": {"notes": ["The remaining notes are on the crystal's structure and ground state.", "The crystal's relaxation began in space group Cm with 3 atoms in the primitive cell, and ended within 0.03 Å of the higher symmetry of space group P3m1."]}, "run_times": {"this_property": ["r²SCAN+rVV10 single point with band energies, 6 runs (3 atoms, 196 k-points): from 6 s (bands at 1 k-point) to 15 s (bands at 320 k-points) on 4 vCPUs (Intel Xeon), summing to 72 s.", "BoltzTraP2, band interpolation and Boltzmann transport (3 atoms, 3 bands, 615 irreducible k-points): 11 s on 4 vCPUs (Intel Xeon).", "Together these used 5.5 vCPU-minutes."]}}